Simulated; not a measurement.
{"reaction": "SbH2(OiPr) → SbH2 + OiPr", "what": "Loss of OiPr from dihydrido(isopropoxo)antimony as a radical, in the gas", "ligands": {"OiPr": "isopropoxo"}, "about": "Each species is calculated as one uncharged molecule in vacuum, in its lowest form found, whatever its form in a real solid, liquid or vapour. Molecules are chosen to fill series, and some have never been made.", "series": ["Loss of OiPr from MH2(OiPr) as a radical, in the gas", "Loss of X from SbH2X as a radical, in the gas", "Loss of OiPr from Sb(OiPr)Z2 as a radical, in the gas"], "method": {"program": "The DFT code, in Gaussian basis sets, with all electrons and scalar relativity (X2C).", "structures": "Shapes, conformers and spins were searched with the learned potential OrbMol-v2. The lowest few of each spin were then relaxed in PBE0-D3(BJ), which also gave the harmonic vibrations. That used x2c-TZVPPall on C and H, and the energies' basis on other atoms.", "energies": "Single points on those structures, each with a search for lower electronic states, in x2c-TZVPPall (quadruple zeta from K on) with added diffuse functions, and with no counterpoise correction. Open shells are unrestricted, and so is a singlet where that lowers it. Each species has the spin that is lowest in ωB97M-V, which is the main method. ωB97M(2) is a double hybrid.", "CCSD(T)": "On restricted Hartree–Fock orbitals, in x2c-TZVPPall, plus MP2's change on going to x2c-QZVPPall with added diffuse functions. Hf to Hg instead have cc-pwCVTZ-PP and cc-pwCVQZ-PP, with core potentials. The valence is correlated, with any shells just under it, and the rest is frozen. It isn't extrapolated to a complete basis.", "thermal_terms": "An ideal gas at 1 bar, of rigid rotors with PBE0-D3(BJ)'s unscaled harmonic vibrations. The entropy of modes under about 100 cm⁻¹ is damped by Grimme's formula. Only one conformer counts, so entropies and free energies of floppy molecules are rough. All the methods share these terms, and the spin–orbit shift.", "charges_and_bond_orders": "Intrinsic charges and spin populations come from the DFT code's own form of intrinsic atomic orbitals, and bond orders are Wiberg–Mayer indices in similar orbitals.", "spin_orbit_coupling": "Its shift is that of self-consistent two-component PBE0, in a triple-zeta basis with spin–orbit core potentials on heavy atoms. A light degenerate radical has its first-order lowering instead, and a free F, Cl or Br atom has its hydride's shift plus that lowering (an atom's from the DFT code's built-in PBE atom)."}, "check_against_measurements": "This reaction counts as unchecked, as the check had too few cases like it. On 36 measured main-group bond enthalpies (nearly all to H, halogens or alkyls, and none of them to Ga or In), ωB97M-V is off by a mean of 10 kJ/mol (3.1%), and passes the marks that were set beforehand.", "check_of_the_search": "Of 139 random reactions that were searched again, with 2.5 times the effort and other random starts, 0 of 263 species and 2 of 32 saddles came out over 4 kJ/mol lower. The largest fall in a barrier was 41 kJ/mol (13%). The reaction enthalpies moved by a mean of 0.1 kJ/mol (0.04%). That leaves out 1 whose repeat hadn't ended.", "products_less_reactants": {"enthalpy_at_298_K_kJ_per_mol": {"ωB97M-V": 269.2, "PBE0-D3(BJ)": 258.9, "r²SCAN-D4": 253.1, "ωB97M(2)": 280.4, "CCSD(T)": 278.1}, "agreement": "The 5 values agree on its sign. They span 27 kJ/mol, or 10% of ωB97M-V's.", "its_parts_kJ_per_mol": {"ωB97M-V electronic energy": 282.8, "spin–orbit shift": -1.0, "PBE0-D3(BJ) zero-point energy": -16.2, "heating to 298 K": 3.6}, "PBE0-D3(BJ)_entropy_at_298_K_J_per_mol_K": 164, "ωB97M-V_Gibbs_energy_at_1_bar_kJ_per_mol": {"298 K": 220, "500 K": 186, "700 K": 152}, "D3(BJ)_dispersion's_part_of_PBE0's_value_kJ_per_mol": 10.2}, "the_broken_bond_in_PBE0-D3(BJ)": {"ligand": "OiPr", "distances_Å": {"Sb–O": 1.957}, "bond_order": 0.78, "relaxed_force_constant_N_per_m": 317, "ligand's_intrinsic_charge_e": -0.46, "ligand's_Bader_charge_e": -0.62, "electronic_energy_to_part_the_unrelaxed_fragments_kJ_per_mol": 278, "their_relaxation_afterwards_kJ_per_mol": {"the rest": 0, "the ligand": -6}}, "ceilings_on_the_rate": {"method": "A rough ceiling, as no path was searched: the equilibrium constant, times the rate at which the two products would rejoin if every collision of hard spheres 5 Å across did so, and at most kT/h. A barrier to rejoining, a change of spin or the need to line up makes the real rate lower, perhaps by powers of ten. It's the forward rate alone, in the high-pressure limit, so a small molecule at a reactor's pressure can be far slower, and a surface far faster. The rates aren't checked against measurements, and an error of 10 kJ/mol changes one 8-fold at 300 °C. The methods share their entropies, whose error can be tenfold too, and isn't in the spread.", "200 °C": {"log10_of_the_rate_per_s": {"ωB97M-V": -11.3, "PBE0-D3(BJ)": -10.1, "r²SCAN-D4": -9.5, "ωB97M(2)": -12.5, "CCSD(T)": -12.2}, "spread_across_methods_in_powers_of_ten": 3.0, "in_ωB97M-V": {"set_by": "the products' parting", "ΔH_kJ_per_mol": 268, "log10_of_the_prefactor_of_exp(−ΔH/RT)_per_s": 18.4}}, "300 °C": {"log10_of_the_rate_per_s": {"ωB97M-V": -6.1, "PBE0-D3(BJ)": -5.1, "r²SCAN-D4": -4.6, "ωB97M(2)": -7.1, "CCSD(T)": -6.9}, "spread_across_methods_in_powers_of_ten": 2.5, "in_ωB97M-V": {"set_by": "the products' parting", "ΔH_kJ_per_mol": 268, "log10_of_the_prefactor_of_exp(−ΔH/RT)_per_s": 18.3}}, "400 °C": {"log10_of_the_rate_per_s": {"ωB97M-V": -2.5, "PBE0-D3(BJ)": -1.7, "r²SCAN-D4": -1.2, "ωB97M(2)": -3.3, "CCSD(T)": -3.1}, "spread_across_methods_in_powers_of_ten": 2.1, "in_ωB97M-V": {"set_by": "the products' parting", "ΔH_kJ_per_mol": 267, "log10_of_the_prefactor_of_exp(−ΔH/RT)_per_s": 18.2}}}, "species": [{"species": "SbH2(OiPr)", "name": "dihydrido(isopropoxo)antimony", "formula": "C3H9OSb", "spin": "singlet", "starts_relaxed": {"by the learned potential": 32, "by DFT, until clearly higher": 1}, "in_PBE0-D3(BJ)": {"bonds_to_the_centre": [{"ligand": "H", "count": 2, "distances_Å": {"Sb–H": 1.724}, "bond_order": 0.94, "relaxed_force_constant_N_per_m": 213, "ligand's_intrinsic_charge_e": -0.13}, {"ligand": "OiPr", "count": 1, "distances_Å": {"Sb–O": 1.957}, "bond_order": 0.78, "relaxed_force_constant_N_per_m": 317, "ligand's_intrinsic_charge_e": -0.46}], "angles_degrees": {"H–Sb–H": [89], "H–Sb–O": [95, 98]}, "centre's_charge_e": {"intrinsic": 0.72, "Bader": 1.32}, "dipole_moment_D": 0.95, "highest_filled_level_eV": -7.53, "orbital_gap_eV": 6.51, "zero_point_energy_kJ_per_mol": 292.5, "entropy_at_298_K_J_per_mol_K": 370, "strongest_harmonic_infrared_bands_[cm⁻¹,km/mol]": [[616, 64], [992, 96], [1150, 110], [1908, 374], [3129, 62]], "atoms_Å": "Sb 0.000 0.000 0.000; H 1.478 0.886 0.013; H -0.848 1.442 0.414; C 1.164 1.604 -3.066; C -0.264 1.350 -2.627; C -1.213 1.266 -3.804; O -0.361 0.120 -1.920; H 1.242 2.553 -3.600; H 1.838 1.645 -2.208; H 1.497 0.804 -3.729; H -0.588 2.173 -1.971; H -0.921 0.443 -4.459; H -1.195 2.192 -4.382; H -2.233 1.088 -3.462"}}, {"species": "SbH2", "name": "antimony dihydride", "formula": "H2Sb", "spin": "doublet", "⟨S²⟩_in_ωB97M-V": 0.754, "starts_relaxed": {"by the learned potential": 8, "by DFT, until clearly higher": 3}, "in_PBE0-D3(BJ)": {"bonds_to_the_centre": [{"ligand": "H", "count": 2, "distances_Å": {"Sb–H": 1.712}, "bond_order": 0.99, "relaxed_force_constant_N_per_m": 225, "ligand's_intrinsic_charge_e": -0.09}], "angles_degrees": {"H–Sb–H": [90]}, "centre's_charge_e": {"intrinsic": 0.17, "Bader": 0.66}, "centre's_intrinsic_spin_population": 1.05, "dipole_moment_D": 0.24, "highest_filled_level_eV": -6.38, "orbital_gap_eV": 3.27, "zero_point_energy_kJ_per_mol": 28.4, "entropy_at_298_K_J_per_mol_K": 235, "strongest_harmonic_infrared_bands_[cm⁻¹,km/mol]": [[839, 34], [1955, 329]], "atoms_Å": "Sb 0.000 0.000 0.000; H -0.379 -0.362 1.630; H 1.387 -0.999 0.090"}}, {"species": "OiPr", "name": "isopropoxyl radical", "formula": "C3H7O", "smiles": "CC(C)[O]", "spin": "doublet", "⟨S²⟩_in_ωB97M-V": 0.754}], "run_times": ["search over shapes, conformers and spins, with the learned potential OrbMol-v2, 3 runs (3 to 14 atoms): 14 to 103 s each on 4 vCPUs (AMD EPYC).", "PBE0-D3(BJ) relaxations and vibrations, in the DFT code, 3 runs (3 to 14 atoms): 35 to 83 s each on 4 vCPUs (AMD EPYC).", "single points in four functionals, with PBE0's charges and bond orders, in the DFT code, 3 runs (3 to 14 atoms): 16 to 86 s each on 4 vCPUs (AMD EPYC).", "PBE0 single points without and with spin–orbit coupling, in the DFT code, 3 runs (3 to 14 atoms): 6 to 33 s each on 4 vCPUs (AMD EPYC).", "CCSD(T) in a triple-zeta basis, and MP2 in a quadruple-zeta one, in the DFT code (14 atoms): 77 s on 16 vCPUs (AMD EPYC).", "CCSD(T) in a triple-zeta basis, and MP2 in a quadruple-zeta one, in the DFT code (3 atoms): 6 s on 4 vCPUs (AMD EPYC).", "CCSD(T) in a triple-zeta basis, and MP2 in a quadruple-zeta one, in the DFT code (11 atoms): 95 s on 8 vCPUs (AMD EPYC).", "PBE0-D3(BJ) single points of the two unrelaxed fragments, in the DFT code (11 atoms): 16 s on 4 vCPUs (AMD EPYC)."]}